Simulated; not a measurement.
{"formula": "TaIr5Al4", "space_group": "P4/mmm", "property": "plasma frequency and Fermi velocity", "method": {"name": "r²SCAN", "program": "The DFT code and BoltzTraP2 26.3.1", "known_error": "In our tests on 28 metals, its plasma frequencies missed the measured ones by 13% in the median and were mostly too high, most of all in the magnets Fe and FeSn, at 1.7 and 2.6 times the measured."}, "notes": ["BoltzTraP2 interpolated the bands from 366 irreducible k-points. The sums over the Fermi surface are at 300 K, without spin–orbit coupling. The plasma frequency is Drude's, unscreened. All electrons are taken to have one mean free path λ, which isn't calculated. Correlations that make electrons heavier are left out."], "structure": {"cell": {"a": 2.938, "c": 16.06}, "sites": [["Ta", "1a", 0, 0, 0], ["Ir", "1d", 0.5, 0.5, 0.5], ["Ir", "2h", 0.5, 0.5, 0.1191], ["Ir", "2h", 0.5, 0.5, 0.3113], ["Al", "2g", 0, 0, 0.2129], ["Al", "2g", 0, 0, 0.4047]], "relaxed_in": "r²SCAN", "starting_structure": "a calculated one from the Alexandria database"}, "values": {"plasma_frequency_eV": 5.29, "rms_fermi_velocity_1e5_m_per_s": 9.2, "resistivity_times_mean_free_path_1e-16_ohm_m2": 16.9, "lowest_plasma_frequency_eV": 5.03, "highest_plasma_frequency_eV": 5.41, "resistivity_times_mean_free_path_along_best_axis_1e-16_ohm_m2": 15.5, "resistivity_times_mean_free_path_along_worst_axis_1e-16_ohm_m2": 20.8}, "ground_state": {"method": "r²SCAN", "program": "dft", "energy_above_hull_meV_per_atom": 0, "magnetic_order": "none"}, "notes_on_the_results": {"notes": ["The plasma frequency is 5.41 eV in the ab plane and 5.03 along c, with a root mean square of 5.29. On their own k-mesh, these sums have 0.18 states per eV and atom at the Fermi level.", "The resistivity times λ is 15.5 × 10⁻¹⁶ Ω m² in the ab plane and 20.8 along c, with a harmonic mean of 16.9."]}, "run_times": {"this_property": ["r²SCAN single point with band energies (10 atoms, 507 k-points, bands at 63 k-points): 16 s on 4 vCPUs (AMD EPYC).", "r²SCAN single point with band energies, 4 runs (10 atoms, 507 k-points): from 10 s (bands at 156 k-points) to 14 s (bands at 320 k-points) on 16 vCPUs (AMD EPYC), summing to 45 s.", "BoltzTraP2, band interpolation and Boltzmann transport, 3 runs (10 atoms, 9 bands): from 18 s (366 irreducible k-points) to 21 s (156 irreducible k-points) on 4 vCPUs (AMD EPYC), summing to 59 s.", "Together these used 17 vCPU-minutes."]}}